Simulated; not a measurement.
{"formula": "SbAs2P", "space_group": "R3m", "property": "band gap", "method": {"name": "HSE06, without phonons or spin–orbit coupling, but for the values that name the coupling", "program": "dft", "known_error": "In our tests HSE06 closed several narrow gaps, of up to 0.3 eV, and an optical one of 0.75 eV. A zero can also be false where the real crystal has a lower symmetry."}, "structure": {"cell": {"a": 3.848, "c": 21.116}, "sites": [["Sb", "3a", 0, 0, 0], ["As", "3a", 0, 0, 0.2198], ["As", "3a", 0, 0, 0.4941], ["P", "3a", 0, 0, 0.7306]], "relaxed_in": "r²SCAN+rVV10", "starting_structure": "a calculated one from the Alexandria database"}, "values": {"band_gap_eV": 0.0, "band_gap_with_spin_orbit_eV": 0.0}, "ground_state": {"method": "r²SCAN+rVV10", "program": "dft", "energy_above_hull_meV_per_atom": 63, "band_gap_eV": 0.0, "band_gap_with_spin_orbit_eV": 0.0, "magnetic_order": "none"}, "notes_on_the_results": {"notes": ["The valence and conduction bands overlap, by at least 0.54 eV.", "When HSE06 is made self-consistent with spin–orbit coupling, any gap is still under 0.05 eV."]}, "run_times": {"this_property": ["HSE06 single point with band energies (4 atoms, 196 k-points, bands at 7 k-points): 22 s on 16 vCPUs (AMD EPYC).", "HSE06+SOC single point with band energies (4 atoms, 196 k-points, bands at 2 k-points): 2.5 min on 16 vCPUs (AMD EPYC).", "Together these used 47 vCPU-minutes."]}}